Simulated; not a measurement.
{"formula": "In2AlN3", "space_group": "Cmc2_1", "property": "point defect", "of": {"defect": "Al on In's site"}, "method": {"name": "HSE06 supercell at one k-point, with the atoms held where r²SCAN left them after a search in PBEsol, and corrected for its size", "program": "VASP 6.6.1, with our DFT code for the band gap and the permittivities, and pydefect 0.10.1 for the correction", "known_error": "This sort of defect wasn't checked systematically, but donors' levels deeper than 0.1 eV were 0.3 eV from measured ones on average, and anion vacancies' 0.5 eV."}, "notes": ["Charges from +2 to −2 were calculated, in a supercell of 72 atoms whose images lie 10.2 Å apart. There, at one mean-value k-point, away from Γ, VASP relaxed 15 defect structures with PBEsol, and then, with r²SCAN, the best at each charge that the defect held. A relaxation stops, often at its first step in the second functional, once it is predicted to gain under 4 meV more in the first or 8 meV in the second, and that gain is counted. One that runs out of steps may have up to 50 meV left. The size correction (after Kumagai and Oba) uses a static permittivity of 10.5 to 12.1 by axis.", "VASP then ran HSE06 on one of the defect's structures and on the perfect cell, with the atoms held. Those are the states that were stable in r²SCAN or might become so, and the hybrid hasn't tested any other charge. The valence-band top is the perfect cell's highest level, moved by r²SCAN's step from its k-point to the true top, and the gap of 2.1 eV is HSE06's by our DFT code.", "An electron that might trap itself beside it wasn't sought. Only the nearest neighbours are listed, so longer bonds may be left out.", "The remaining notes are on the crystal's structure and ground state.", "The gap in r²SCAN is typically 20 to 30% too narrow, by our tests."], "values": {"host_band_gap_eV": 2.06, "stable_charges": [0], "transition_levels": []}, "structure": {"cell": {"a": 10.206, "b": 5.874, "c": 5.442}, "sites": [["In", "8b", 0.1619, 0.1736, 0], ["Al", "4a", 0, 0.341, 0.4976], ["N", "4a", 0, 0.3681, 0.1487], ["N", "8b", 0.1512, 0.1817, 0.601]], "relaxed_in": "r²SCAN", "starting_structure": "a calculated one from the Alexandria database"}, "ground_state": {"method": "r²SCAN", "program": "our DFT code", "energy_above_hull_meV_per_atom": 12, "magnetic_order": "none"}, "notes_on_the_results": {"notes": ["The defect is neutral at every Fermi level, with no level found in the gap. No positive state was found to be stable in the gap. No negative state was found to be stable in the gap.", "Counting from the valence-band top, the study from r²SCAN's energies, in the same gap, has no level in the gap.", "At a charge of 0, it has 4 N at 1.94 Å, where In had 4 N at 2.17 Å."]}, "run_times": {"this_property": ["Our DFT code, r²SCAN single point (12 atoms, 72 k-points): 8 s on 4 vCPUs (Intel Xeon Platinum 8259CL).", "Our DFT code, HSE06 single point with band energies (12 atoms, 90 k-points, bands at 1 k-point): 50 s on 16 vCPUs (AMD EPYC).", "Our DFT code, r²SCAN single point with band energies (12 atoms, 150 k-points, bands at 4 k-points): 12 s on 4 vCPUs (AMD EPYC).", "Our DFT code, r²SCAN DFPT Γ-point phonons, permittivity and Born charges with their ground state (12 atoms, 144 k-points, 576-point k-mesh for the density and further k-points of its own for the field's response): 8.1 min on 4 vCPUs (Intel Xeon 6975P-C).", "pydefect, finite-size charge corrections, 13 runs: 2 s each on 4 vCPUs (Intel Xeon), summing to 26 s.", "Its runs, timed or not, include those on the perfect crystal, and the semilocal search for the defect's structures."]}}